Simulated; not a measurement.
{"formula": "Pd8Pt2Bi", "space_group": "C2/m", "property": "orbital make-up of the electronic states", "method": {"name": "r²SCAN, with Löwdin's projections of the states", "program": "our DFT code", "known_error": "In our tests on 61 crystals, our DFT code and VASP agreed within 0.05 eV on a centre and 1 point on a share nine times in ten, but another choice of orbitals often changes a share by 10 to 60% of itself, and typically moves a centre by 0.1 eV, or by 0.3 for an early metal's d and 0.7 for a metal's p."}, "notes": ["Our DFT code projects the states on free atoms' orbitals, made orthogonal by Löwdin's method, and our own script averages over energy, so counts and shares are approximate.", "A shell's centre is the mean energy of the middle 80% of its filled states, over all its element's atoms, and its marks are the means around their 10% and 90% points. Its count includes its share of the bonds, so a formally empty shell has one too.", "Energies are from the Fermi level, and states are counted down to −12 eV, or −17 for Bi 6s and Bi 6p. A shell may have gaps between its marks, so its centre is a mean and needn't be a level. Weight in a distant band can pull a mark far out, and the centre too.", "Densities of states are of both spins, and are converged to about 5%, except beside narrow peaks and in dips. Those at the Fermi level are averaged over about 0.1 eV, so beside a steep edge they take in its tail.", "The rest of the states lies in shells that aren't named, such as most elements' outer s, or in no orbital, as between the atoms. Most metals' empty p shells aren't projected on, so their neighbours' counts and shares take in part of that weight.", "These states are calculated without spin–orbit coupling, which would split Bi 6p and Pt 5d."], "structure": {"cell": {"a": 14.368, "b": 4.001, "c": 6.198, "beta": 104.16}, "sites": [["Pd", "4i", 0.0927, 0, 0.4588], ["Pd", "4i", 0.1848, 0, 0.9086], ["Pd", "4i", 0.3614, 0, 0.8139], ["Pd", "4i", 0.4522, 0, 0.277], ["Pt", "4i", 0.2729, 0, 0.3667], ["Bi", "2a", 0, 0, 0]], "relaxed_in": "r²SCAN", "starting_structure": "a calculated one from the Alexandria database"}, "values": {"filled_shells": {"Pd 4d": {"electrons_per_atom": 9.3, "centre_eV": -2.55, "lower_mark_eV": -4.7, "upper_mark_eV": -0.6}, "Pt 5d": {"electrons_per_atom": 9.0, "centre_eV": -2.81, "lower_mark_eV": -5.0, "upper_mark_eV": -0.4}, "Bi 6s": {"electrons_per_atom": 1.7, "centre_eV": -11.61, "lower_mark_eV": -12.5, "upper_mark_eV": -3.9}, "Bi 6p": {"electrons_per_atom": 2.9, "centre_eV": -4.59, "lower_mark_eV": -6.0, "upper_mark_eV": -1.5}}, "states_at_the_fermi_level_per_eV_per_atom": 1.1, "mean_states_per_eV_per_atom_in_ranges_from_the_fermi_level": {"−1.5 to 0 eV": 1.63, "−0.3 to 0 eV": 1.69, "0 to 0.3 eV": 0.74, "0 to 1.5 eV": 0.43}, "shares_at_the_fermi_level_percent": {"Pd 4d": 65, "Pt 5d": 27, "Bi 6p": 2, "Bi 6s": 1, "the rest": 5}, "states_at_the_fermi_level_per_eV_per_atom_of_its_element": {"Pd 4d": 0.98, "Pt 5d": 1.64, "Bi 6s": 0.11, "Bi 6p": 0.25}}, "ground_state": {"method": "r²SCAN", "program": "our DFT code", "energy_above_hull_meV_per_atom": 15, "magnetic_order": "none"}, "notes_on_the_results": {"notes": ["Within 1.5 eV of the Fermi level the density of states, per eV and atom and averaged over about 0.1 eV, is highest (1.84) at −0.25 eV. Within 1.5 eV of the Fermi level it is lowest (0.27) at the upper end of that range."]}, "run_times": {"this_property": ["Our DFT code, r²SCAN single point with density of states (11 atoms, 486 k-points, 3,179-point k-mesh for the density of states): 81 s on 16 vCPUs (AMD EPYC)."]}}